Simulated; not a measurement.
{"formula": "CuZnAs2O7", "space_group": "P2_1/c", "property": "refractive index and optical absorption", "method": {"name": "r²SCAN by independent particles, moved to HSE06's gap, without excitons, local fields, phonons or spin–orbit coupling", "program": "dft", "known_error": "We have no test on magnets, and in our tests on 54 other crystals with direct gaps over 1.2 eV, it missed the refractive index measured below the gap by 3% on average."}, "notes": ["The onsets share the error of HSE06's gap. In our tests on nine magnetic oxides of copper, HSE06's gap was always wider than the measured one, by 1.4 eV on average.", "Coordinates of k are in the reciprocal axes of the conventional cell.", "The remaining notes are on the crystal's structure and ground state.", "r²SCAN can choose the wrong magnetic order, or give one to a crystal that really has none."], "caution": "Some of these results are doubtful; see the notes after them.", "structure": {"cell": {"a": 7.123, "b": 8.395, "c": 9.587, "beta": 112.07}, "sites": [["Cu", "4e", 0.206, 0.0648, 0.3371], ["Zn", "4e", 0.2667, 0.0646, 0.8933], ["As", "4e", 0.0411, 0.7262, 0.9699], ["As", "4e", 0.4544, 0.7377, 0.2672], ["O", "4e", 0.0016, 0.0757, 0.6538], ["O", "4e", 0.0633, 0.5988, 0.3967], ["O", "4e", 0.1309, 0.2372, 0.448], ["O", "4e", 0.2677, 0.6607, 0.1055], ["O", "4e", 0.3441, 0.2471, 0.2856], ["O", "4e", 0.3979, 0.5857, 0.8158], ["O", "4e", 0.4842, 0.5958, 0.3965]], "relaxed_in": "r²SCAN", "starting_structure": "a calculated one from the Materials Project"}, "values": {"refractive_index_at_long_wavelengths": 1.79, "electronic_permittivity": 3.21, "refractive_index_at_589_nm": 1.82, "refractive_index_at_589_nm_by_polarisation": {"at 44° from c": 1.74, "at 21° from a": 1.85, "along b": 1.87}, "birefringence_at_long_wavelengths": 0.111, "birefringence_at_589_nm": 0.123, "abbe_number": 40, "onset_of_direct_absorption_at_1_per_μm_eV": 4.32, "onset_above_band_gap_eV": 0.1, "onset_of_direct_absorption_at_10_per_μm_eV": 4.58, "direct_absorption_at_589_nm_per_μm": 0, "efficiency_of_an_ideal_solar_cell_0.5_μm_thick_by_direct_absorption_percent": 0.0}, "ground_state": {"method": "r²SCAN", "program": "dft", "energy_above_hull_meV_per_atom": 14, "magnetic_order": "antiferromagnetic"}, "notes_on_the_results": {"notes": ["Every transition is moved up by 2.61 eV, which makes the least direct gap 4.31 eV, as in HSE06. The band gap in HSE06 is 4.22 eV, and without phonons nothing is absorbed between the two.", "The transition across r²SCAN's least direct gap, at a point near k = (0.5, 0.46, 0), is forbidden or nearly so: its Kane energy 2|p|²/m is under 0.01 eV. No transition at that point up to 3.0 eV higher has a mean Kane energy of 1 eV.", "The polarisations' onsets lie close together: their spread, from where one reaches 1 per μm to where all do, is 0.05 eV.", "Up to 11 eV, the mean ε₂, smoothed by 0.1 eV, has peaks of 1.1 at 4.7 eV, 1.1 at 5.9 eV and 2.3 at 9.0 eV.", "The shift exceeds the gap that it corrects, so the strength of the absorption near the edge is uncertain. Where that absorption is strong, the index is uncertain too, even at long wavelengths. In a magnet one shift for all transitions is crude, and those within an ion's own shell, which colour many such crystals, are missing. Local fields, which are strong in a molecule or a molecular ion, would lower the index most along its bonds, and can halve the birefringence.", "The remaining notes are on the crystal's structure and ground state.", "The crystal's relaxation moved far from the starting structure.", "Without a U, the gap in r²SCAN of a compound with moments on an open d shell can be several times too narrow."]}, "run_times": {"this_property": ["HSE06 single point with band energies (44 atoms, 20 k-points, bands at 8 k-points, spin-polarised): 4.8 min on 32 vCPUs (Intel Xeon).", "r²SCAN single point with independent-particle optics (44 atoms, 72 k-points, 36-point k-mesh for the optics, 326 bands, k·p interpolation between the k-points, spin-polarised): 3.5 min on 16 vCPUs (Intel Xeon).", "r²SCAN single point with independent-particle optics (44 atoms, 72 k-points, 1 k-point for the optics, 60 empty bands, spin-polarised): 4.5 min on 16 vCPUs (Intel Xeon).", "Together these used 4.7 vCPU-hours."]}}